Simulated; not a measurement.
{"formula": "Al8SbAs7", "space_group": "F-43m", "property": "self-trapping of a carrier as a small polaron", "of": {"carrier": "hole"}, "method": {"name": "r²SCAN supercell at one k-point, searched from several distortions in PBEsol, with the carrier's self-interaction avoided by taking its energy from an orbital of the distorted, neutral cell and its forces from a run with a twentieth of it", "program": "VASP 6.6.1, with our DFT code for the permittivities", "known_error": "In 34 cases in oxides and halides, of which only three were free holes, it agreed with measurement on whether a carrier traps itself."}, "notes": ["A starting distortion around a single atom was calculated for As and Sb, and for no other element.", "Only a few of the crystal's bonds and sites were distorted, so a trap elsewhere isn't ruled out.", "The values leave out spin–orbit coupling.", "The remaining notes are on the crystal's structure and ground state.", "The gap in r²SCAN is typically 20 to 30% too narrow, by our tests.", "With spin–orbit coupling a gap in r²SCAN is usually too narrow, so it needn't be nearer the real one than the gap without."], "values": {"trapping_energy_eV": 0.0}, "structure": {"cell": {"a": 11.485}, "sites": [["Al", "16e", 0.13, 0.13, 0.13], ["Al", "16e", 0.6246, 0.6246, 0.6246], ["Sb", "4a", 0, 0, 0], ["As", "4b", 0.5, 0.5, 0.5], ["As", "24g", 0.5004, 0.25, 0.25]], "relaxed_in": "r²SCAN", "starting_structure": "an ordered model of a disordered alloy, made by putting other elements into a structure from the Materials Project or the Crystallography Open Database and relaxing it with the learned potential PET-OMat"}, "ground_state": {"method": "r²SCAN", "program": "our DFT code", "energy_above_hull_meV_per_atom": 20, "magnetic_order": "none"}, "notes_on_the_results": {"notes": ["The supercell has 64 atoms, and its images lie 11.5 Å apart. In that cell, at one mean-value k-point, away from Γ, VASP relaxed three starting distortions with PBEsol, in which none bound the hole, and then the likeliest of them with r²SCAN. In r²SCAN, at that k-point, the undistorted cell's highest filled orbital is 59% on As, 29% on Sb and 12% on Al, counting only what lies within spheres about the atoms.", "No self-trapped hole was found. From the likeliest starting structure it spread too far to count as localised in both functionals, even when the forces that it exerts on the atoms were artificially increased. So the trapping energy is given as 0. A large polaron, wider than the cell, isn't ruled out."]}, "run_times": {"this_property": ["Our DFT code, r²SCAN single point (16 atoms, 3×3×3 k-mesh): 7 s on 4 vCPUs (AMD EPYC).", "Our DFT code, r²SCAN DFPT Γ-point phonons, permittivity and Born charges with their ground state (16 atoms, 4×4×4 k-mesh, 4×4×4 k-mesh for the density and further k-points of its own for the field's response): 36 s on 16 vCPUs (AMD EPYC).", "pydefect, finite-size charge corrections: 2 s on 4 vCPUs (Intel Xeon)."]}}